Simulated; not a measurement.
{"formula": "K2CoI3Br", "space_group": "P2_1/m", "property": "altermagnetism and spin splitting", "method": {"name": "r²SCAN+U+rVV10 (U = 2.3 eV on Co)", "program": "dft", "known_error": "Its classing of a given order agreed with a second analysis for all 137 antiferromagnets in our tests, so it is as sure as the calculated order and structure."}, "notes": ["These values belong to the calculated collinear order, which may well not be the real one, and another order would have others.", "In the calculated order, spins are opposed in half of the Co–Co pairs at 6.26 Å and in half at 6.72 Å. The real crystal's pattern can be another.", "The values leave out spin–orbit coupling.", "The remaining notes are on the crystal's structure and ground state.", "In our tests on five chlorides and bromides, the gap in r²SCAN with a U was up to 1.5 eV too narrow.", "With spin–orbit coupling a gap in r²SCAN+U+rVV10 is usually too narrow, so it needn't be nearer the real one than the gap without.", "r²SCAN+U+rVV10 can choose the wrong magnetic order, or give one to a crystal that really has none."], "caution": "The crystal's structure or ground state is in some doubt; see the notes after the results.", "values": {"is_altermagnet": false, "largest_spin_moment_within_a_sphere_μB": 2.56}, "structure": {"cell": {"a": 7.311, "b": 8.014, "c": 9.634, "beta": 108.68}, "sites": [["K", "2e", 0.2003, 0.25, 0.046], ["K", "2e", 0.2963, 0.25, 0.5721], ["Co", "2e", 0.7809, 0.25, 0.2151], ["I", "2e", 0.6113, 0.25, 0.9309], ["I", "4f", -0.0116, 0.4938, 0.7228], ["Br", "2e", 0.5607, 0.25, 0.3545]], "relaxed_in": "r²SCAN+U+rVV10 (U = 2.3 eV on Co)", "starting_structure": "a calculated one, made by putting other elements into a structure from the Materials Project or the Crystallography Open Database and relaxing it with the learned potential PET-OMat"}, "ground_state": {"method": "r²SCAN+U+rVV10", "program": "dft", "energy_above_hull_meV_per_atom": 16, "magnetic_order": "antiferromagnetic"}, "notes_on_the_results": {"notes": ["It isn't an altermagnet, since a translation takes one spin's atoms to the other's, which makes the two spins' bands the same at every k-point. None of the orders that were searched is one.", "The remaining notes are on the crystal's structure and ground state.", "The ground state's band edges weren't searched for again with spin–orbit coupling, so its gap with that may be too wide."]}}